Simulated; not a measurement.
{"formula": "Y2Fe5Al5", "space_group": "Pmmm", "property": "magnetic moments under pressure", "method": {"name": "r²SCAN, from cells of slightly less and more volume with the shape and atoms relaxed, at 0 K", "program": "dft", "known_error": "In our tests of r²SCAN on three strongly magnetic metals, the net moment's fall with pressure was within 12% of the measured one in two of them, but three times too small in YFe₂, and in 29 crystals whose d ln m/d ln V was 1 or more, another meta-GGA found no magnetic order in half, and typically differed by a factor of two in the rest."}, "notes": ["The remaining notes are on the crystal's structure and ground state.", "r²SCAN puts the magnetic metals Cr, Fe and Co too low in energy beside many of their compounds, so one that has been made can seem unstable, most of all where that element is among its competing phases.", "r²SCAN can give a metal moments that are too large, or that the real one lacks, and can choose the wrong order."], "values": {"log_moment_slope_with_log_volume": 0.85, "hydrostatic_bulk_modulus_GPa": 101}, "structure": {"cell": {"a": 4.137, "b": 5.176, "c": 9.102}, "sites": [["Y", "1a", 0, 0, 0], ["Y", "1g", 0, 0.5, 0.5], ["Fe", "1d", 0.5, 0, 0.5], ["Fe", "4v", 0.5, 0.247, 0.2569], ["Al", "1f", 0.5, 0.5, 0], ["Al", "2q", 0, 0, 0.3315], ["Al", "2r", 0, 0.5, 0.1825]], "relaxed_in": "r²SCAN", "starting_structure": "a calculated one from the Alexandria database"}, "ground_state": {"method": "r²SCAN", "program": "dft", "energy_above_hull_meV_per_atom": 86, "magnetic_order": "antiferromagnetic"}, "notes_on_the_results": {"notes": ["With 2% less and more volume (steps of 0.02 in ln V), and the shape and atoms relaxed, in the same magnetic order, the pressure changes by +2.11 and −1.94 GPa, which is a bulk modulus of 101 GPa. Each 1% of volume changes a by 0.29%, b by 0.33% and c by 0.39%.", "The integral of the spin density's size, which is 1.26 μB per atom, changes by −1.72% when squeezed and by +1.67% when stretched, so d ln m/d ln V is 0.85."]}, "run_times": {"this_property": ["r²SCAN relaxation in a fixed cell, 6 runs (24 atoms, 224 k-points, spin-polarised): from 24 s (1 step) to 2.1 min (3 steps) on 16 vCPUs, summing to 8.1 min."]}}